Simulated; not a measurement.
{"formula": "PtAg2Au6", "space_group": "C2/m", "property": "orbital make-up of the electronic states", "method": {"name": "r²SCAN, with Löwdin's projections of the states", "program": "our DFT code", "known_error": "In our tests on 61 crystals, our DFT code and VASP agreed within 0.05 eV on a centre and 1 point on a share nine times in ten, but another choice of orbitals often changes a share by 10 to 60% of itself, and typically moves a centre by 0.1 eV, or by 0.3 for an early metal's d and 0.7 for a metal's p."}, "notes": ["Our DFT code projects the states on free atoms' orbitals, made orthogonal by Löwdin's method, and our own script averages over energy, so counts and shares are approximate.", "A shell's centre is the mean energy of the middle 80% of its filled states, over all its element's atoms, and its marks are the means around their 10% and 90% points. Its count includes its share of the bonds, so a formally empty shell has one too.", "Energies are from the Fermi level, and states are counted down to −12 eV. A shell may have gaps between its marks, so its centre is a mean and needn't be a level. Weight in a distant band can pull a mark far out, and the centre too.", "Densities of states are of both spins, and are converged to about 5%, except beside narrow peaks and in dips. Those at the Fermi level are averaged over about 0.1 eV, so beside a steep edge they take in its tail.", "These states are calculated without spin–orbit coupling, which would split Au 5d and Pt 5d."], "caution": "Some of these results are doubtful; see the notes after them.", "structure": {"cell": {"a": 9.062, "b": 4.109, "c": 8.691, "beta": 107.44}, "sites": [["Pt", "2a", 0, 0, 0], ["Ag", "4i", 0.3321, 0, 0.4439], ["Au", "4i", 0.0016, 0, 0.6666], ["Au", "4i", 0.3314, 0, 0.1106], ["Au", "4i", 0.3378, 0, 0.7801]], "relaxed_in": "r²SCAN", "starting_structure": "a calculated one from the Alexandria database"}, "values": {"filled_shells": {"Pt 5d": {"electrons_per_atom": 9.2, "centre_eV": -2.41, "lower_mark_eV": -5.5, "upper_mark_eV": -0.9}, "Ag 4d": {"electrons_per_atom": 9.9, "centre_eV": -4.59, "lower_mark_eV": -6.2, "upper_mark_eV": -2.9}, "Au 5d": {"electrons_per_atom": 9.8, "centre_eV": -4.28, "lower_mark_eV": -6.3, "upper_mark_eV": -2.2}}, "states_at_the_fermi_level_per_eV_per_atom": 0.29, "mean_states_per_eV_per_atom_in_ranges_from_the_fermi_level": {"−1.5 to 0 eV": 0.54, "−0.3 to 0 eV": 0.32, "0 to 0.3 eV": 0.27, "0 to 1.5 eV": 0.27}, "shares_at_the_fermi_level_percent": {"Au 5d": 21, "Pt 5d": 17, "Ag 4d": 4, "the rest": 59}, "states_at_the_fermi_level_per_eV_per_atom_of_its_element": {"Pt 5d": 0.44, "Ag 4d": 0.047, "Au 5d": 0.092}}, "ground_state": {"method": "r²SCAN", "program": "our DFT code", "energy_above_hull_meV_per_atom": 22, "magnetic_order": "none"}, "notes_on_the_results": {"notes": ["Within 1.5 eV of the Fermi level the density of states, per eV and atom and averaged over about 0.1 eV, is highest (1.09) at the lower end of that range. Within 1.5 eV of the Fermi level it is lowest (0.25) at +1.25 eV.", "The rest of the states lies in shells that aren't named, such as most elements' outer s, or in no orbital, as between the atoms. At the Fermi level it is so large that the named shells are a poor description. Most metals' empty p shells aren't projected on, so their neighbours' counts and shares take in part of that weight."]}, "run_times": {"this_property": ["Our DFT code, r²SCAN single point with density of states (9 atoms, 500 k-points, 2,592-point k-mesh for the density of states): 46 s on 16 vCPUs (AMD EPYC)."]}}